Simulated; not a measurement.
{"formula": "Na2TcF6", "space_group": "P-3m1", "property": "magnetic ground state among collinear orders", "method": {"name": "r²SCAN", "program": "dft", "known_error": "On insulators without a U in our tests, it told rightly whether a magnet has a net moment or is an antiferromagnet in 124 of 135, missed measured ordered moments by 0.4 μB on average, and gave an order to 9 of 22 that really have none. Its competing phases and elements may have used one too. Put on one zero, their energies agreed within 0.13 meV per atom in nine of ten, but about one magnetic run in fifty ended in another state."}, "notes": ["The moments are spins alone, and a site's is that within a sphere whose radius is about 0.4 of its atom's shortest bond. That holds only a third to three quarters of a 4d or 5d ion's spin."], "caution": "Some of these results are doubtful; see the notes after them.", "values": {"magnetic_order": "antiferromagnetic", "kind_of_order_is_decided_in_this_method": true, "net_moment_μB_per_formula_unit": 0.0, "site_moments_μB": {"Tc": [1.71, -1.71], "F": [0.07, -0.07]}, "list_of_orders": [{"order": "the ground state's order (spins opposed in all of the Tc–Tc pairs at 4.33 Å and 2/3 at 5.54 Å)", "energy_meV_per_magnetic_atom": -2.7}, {"order": "spins opposed in none of the Tc–Tc pairs at 4.33 Å and 2/3 at 5.54 Å", "energy_meV_per_magnetic_atom": -2.0}, {"order": "spins opposed in all of the Tc–Tc pairs at 4.33 Å and none at 5.54 Å", "energy_meV_per_magnetic_atom": -0.7}, {"order": "parallel spins", "energy_meV_per_magnetic_atom": 0}]}, "structure": {"cell": {"a": 5.543, "c": 4.332}, "sites": [["Na", "2d", "1/3", "2/3", 0.3456], ["Tc", "1a", 0, 0, 0], ["F", "6i", 0.1695, 0.8305, 0.7575]], "relaxed_in": "r²SCAN", "starting_structure": "a calculated one from the Materials Project"}, "ground_state": {"method": "r²SCAN", "program": "dft", "energy_above_hull_meV_per_atom": 85}, "notes_on_the_results": {"notes": ["By their coarse meshes of k-points, the list's energies can be several meV off.", "The crystal lies 85 meV per atom above another structure of this formula, one from OQMD in space group P4_2/mnm.", "Spins are opposed in all of the Tc–Tc pairs at 4.33 Å and in 2/3 at 5.54 Å. The spins form alternating (011) layers, 3.2 Å apart.", "This is the lowest state found from five collinear starts. The list's distances and energies, per Tc, are from rougher runs with fewer k-points, on the structure relaxed from parallel spins. With the full k-points, and relaxed only where that promised a gain, this state lies 2.7 meV per Tc below parallel spins. Relaxing this order promised next to no gain, so its structure is the one to which the parallel start relaxed. The list leaves out the state without moments, which lies at +2052.", "Without a U, the gap in r²SCAN of a compound with moments on an open d shell can be several times too narrow."]}}